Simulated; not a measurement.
{"formula": "GdZn3As3", "space_group": "P6_3/mmc", "property": "electric field gradients and quadrupole couplings", "method": {"name": "r²SCAN", "program": "dft", "known_error": "In our tests on 74 crystals, none a known magnet or with a U, 83 quadrupole couplings lay typically 10% from the measured ones, but small ones can be far off, and in four salts with nearly degenerate d orbitals Fe's Mössbauer splittings were mostly 1.6 to 3 times too large."}, "notes": ["The gradients are for atoms at rest. Vzz is the tensor's principal value of largest size. A coupling is the size of eQVzz/h, for the isotope's tabulated quadrupole moment Q (Stone, IAEA, INDC(NDS)-0833, 2021). A site's number counts its element's sites in the structure's order.", "Spin–orbit coupling is left out, which can move the gradients at and beside Gd. In our tests it moved some heavy elements' by next to nothing, and Bi's in Bi₂Se₃ by over half.", "The gradient at Gd is less sure than the known error says: in our tests on three metals, Gd's was 0.4 to 1.6 times the measured one.", "The gradients are those of the magnetic state, whose order, uneven filling of the orbitals or slight distortion can give a site a gradient or an asymmetry that the structure's symmetry forbids. Where it makes a site's atoms differ, the largest is given. An NQR line leaves out the hyperfine field of that order, which would split it.", "The remaining notes are on the crystal's structure and ground state.", "r²SCAN can choose the wrong magnetic order, or give one to a crystal that really has none."], "caution": "The crystal's structure or ground state is in some doubt; see the notes after the results.", "values": {"sites": {"Gd": {"Vzz_1e21_V_per_m2": 4.23, "asymmetry": 0.03, "isotope": "155Gd", "quadrupole_coupling_size_MHz": 130, "highest_NQR_line_MHz": 65.0}, "Zn1": {"Vzz_1e21_V_per_m2": 14.1, "asymmetry": 0.0, "isotope": "67Zn", "quadrupole_coupling_size_MHz": 41.6, "highest_NQR_line_MHz": 12.5}, "Zn2": {"Vzz_1e21_V_per_m2": -0.78, "asymmetry": 0.01, "isotope": "67Zn", "quadrupole_coupling_size_MHz": 2.29, "highest_NQR_line_MHz": 0.687}, "As1": {"Vzz_1e21_V_per_m2": 7.95, "asymmetry": 0.0, "Vzz_axis": "along c (towards a neighbouring Zn)", "isotope": "75As", "quadrupole_coupling_size_MHz": 59.8, "highest_NQR_line_MHz": 29.9}, "As2": {"Vzz_1e21_V_per_m2": -5.46, "asymmetry": 0.0, "Vzz_axis": "along c", "isotope": "75As", "quadrupole_coupling_size_MHz": 41.1, "highest_NQR_line_MHz": 20.5}}}, "structure": {"cell": {"a": 4.124, "c": 20.44}, "sites": [["Gd", "2a", 0, 0, 0], ["Zn", "2c", "1/3", "2/3", 0.25], ["Zn", "4f", "1/3", "2/3", 0.6285], ["As", "2d", "1/3", "2/3", 0.75], ["As", "4f", "1/3", "2/3", 0.0848]], "relaxed_in": "r²SCAN", "starting_structure": "a calculated one, made by putting other elements into a structure from the Materials Project or the Crystallography Open Database and relaxing it with the learned potential PET-OMat"}, "ground_state": {"method": "r²SCAN", "program": "dft", "energy_above_hull_meV_per_atom": 0, "magnetic_order": "antiferromagnetic"}, "notes_on_the_results": {"notes": ["By Löwdin's projections, As1's p orbital along the axis of Vzz holds 1.54 electrons, and the two across it 1.58 each on average; As2's p orbital along the axis of Vzz holds 1.50 electrons, and the two across it 1.44 each on average. These counts move charge from anions to cations, so they compare only between sites with like neighbours, and to about 0.03 electron. In our tests an imbalance of under 0.2 electron followed the gradient poorly.", "The remaining notes are on the crystal's structure and ground state.", "In r²SCAN, a gap as narrow as this crystal's is often half the real one, or less."]}, "run_times": {"this_property": ["r²SCAN single point with electric field gradients (28 atoms, 144 k-points, spin-polarised): 2.2 min on 16 vCPUs (Intel Xeon).", "r²SCAN single point (28 atoms, 144 k-points, spin-polarised): 3.0 min on 16 vCPUs (Intel Xeon).", "Together these used 84 vCPU-minutes."]}}